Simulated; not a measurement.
{"series": "HfF* + H* → Hf* + HF*, on the clean faces of conductors", "what_changes": "the face", "about": "These values are gathered from the members' own records, and the series may have further members that aren't given here. A pair of members is compared in the methods that have both. The methods disagree on it if two put it in opposite orders, each by more than any stated margin, and it's otherwise too close to tell if one is within that margin. Signs are counted likewise. A percentage is null where the mean size is within the margin. Agreement between methods doesn't show that they're right.", "quantities": [{"quantity": "the barrier, as the rise from the reactants to the highest of them, the top and the products, in eV", "methods_and_checks": ["Plane-wave PAW DFT. rev-vdW-DF2 made the structures and vibrations, from starts that learned potentials proposed, and r²SCAN+rVV10, optB88-vdW and RPBE are single points on those structures. optB88-vdW is close kin to rev-vdW-DF2, so their agreement shows little, and RPBE has no dispersion, so it binds large fragments too weakly. A star marks what is adsorbed. Each fragment is alone in its cell on a clean face, where a film that grows is crowded and rough. Energies are electronic, with no zero-point energy unless they say so. Against 15 barriers of small molecules on Ru, Rh, Ir and NiAl, derived from measurements (three are those of functionals that match molecular beams, one of them RPBE), the mean absolute error was 0.41 eV (46% of the mean size) in rev-vdW-DF2, 0.50 (55%) in r²SCAN+rVV10, 0.35 (39%) in optB88-vdW and 0.16 (18%) in RPBE. On average rev-vdW-DF2 put the 7 from the gas 0.56 eV (77%) too low, the 5 splittings on the surface 0.29 eV (31%) too low and the 3 recombinations 0.28 eV (22%) too high. In rev-vdW-DF2, 29 differences between them of over 0.2 eV (0.87 on average) were 58% off, and 86% had the right sign. So rev-vdW-DF2 missed our pass mark (0.2 eV and 25%, with differences under 50% off and 85% right in sign). RPBE met it. Trends between faces are barely tested. No measured case had a halogen, a precursor or a large ligand, or was on Mo or a silicide. In all 26 whole reactions that were checked against tabulated enthalpies (of metal halides, carbonyls and RuO₄), all four methods put the way from the gaseous precursor to the film too far uphill, by a mean 1.6 to 1.9 eV a molecule (47% to 57% of the mean size). Their spread doesn't show this error, and how it's shared among the steps is unknown."], "members": [{"member": "HfN(100)", "note": "On the lowest proposed path DFT couldn't converge this step's saddle, so the barrier is only an estimate, which may be too high or too low. No minimum was found for HF on this face, so the barrier leaves out the products. With HF as a gas they lie 3.37 eV above the reactants in rev-vdW-DF2, and 0.69 eV above this top, so freeing it takes at least that much more. The minimum just before the top, with the reactants side by side, lies 0.37 eV below them apart, so the barrier from there is that much higher.", "rev-vdW-DF2": 2.68, "r²SCAN+rVV10": 2.98, "optB88-vdW": 2.8, "RPBE": 3.01}, {"member": "HfSi(210)", "note": "The minimum just before the top, with the reactants side by side, lies 0.25 eV below them apart, so the barrier from there is that much higher.", "rev-vdW-DF2": 2.59, "r²SCAN+rVV10": 2.75, "optB88-vdW": 2.64, "RPBE": 2.62}], "agreement": {"margin": 0.05, "all methods but RPBE": {"on_each_member's_sign": {"agree": 2, "disagree": 0}, "on_each_pair's_order": {"agree": 1, "disagree": 0}}, "all methods": {"on_each_member's_sign": {"agree": 2, "disagree": 0}, "on_each_pair's_order": {"agree": 1, "disagree": 0}}, "r²SCAN+rVV10 against rev-vdW-DF2": {"on_each_member's_sign": {"agree": 2, "disagree": 0}, "on_each_pair's_order": {"agree": 1, "disagree": 0}, "mean_difference": 0.23, "mean_absolute_difference_as_percent_of_the_mean_size": 8.7, "mean_absolute_difference_in_changes_between_members_as_percent_of_their_mean_size": 155.6}, "optB88-vdW against rev-vdW-DF2": {"on_each_member's_sign": {"agree": 2, "disagree": 0}, "on_each_pair's_order": {"agree": 1, "disagree": 0}, "mean_difference": 0.085, "mean_absolute_difference_as_percent_of_the_mean_size": 3.2, "mean_absolute_difference_in_changes_between_members_as_percent_of_their_mean_size": 77.8}, "RPBE against rev-vdW-DF2": {"on_each_member's_sign": {"agree": 2, "disagree": 0}, "on_each_pair's_order": {"agree": 1, "disagree": 0}, "mean_difference": 0.18, "mean_absolute_difference_as_percent_of_the_mean_size": 6.8, "mean_absolute_difference_in_changes_between_members_as_percent_of_their_mean_size": 333.3}}}]}